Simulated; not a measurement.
{"formula": "AcHCl2", "space_group": "P2_1/m", "property": "band gap", "method": {"name": "HSE06, without phonons or spin–orbit coupling, but for the values that name the coupling", "program": "dft"}, "notes": ["The change that spin–orbit coupling makes to the gap is from HSE06 made self-consistent with it.", "Coordinates of k are in the reciprocal axes of the conventional cell."], "structure": {"cell": {"a": 6.988, "b": 4.288, "c": 6.879, "beta": 109.13}, "sites": [["Ac", "2e", 0.1659, 0.25, 0.3471], ["H", "2e", 0.8725, 0.25, 0.472], ["Cl", "2e", 0.1284, 0.25, 0.8874], ["Cl", "2e", 0.5543, 0.25, 0.7144]], "relaxed_in": "r²SCAN", "starting_structure": "a calculated one from the Alexandria database"}, "values": {"band_gap_eV": 5.26, "gap_type": "indirect, but nearly direct", "valence_top_at": "zone-boundary point k = (0, 0, 0.5)", "conduction_bottom_at": "zone-boundary point k = (0.5, 0, −0.5)", "least_direct_gap_eV": 5.28, "least_direct_gap_at": "zone-boundary point k = (0, 0, 0.5)", "band_gap_with_spin_orbit_eV": 5.25, "least_direct_gap_with_spin_orbit_eV": 5.27}, "ground_state": {"method": "r²SCAN", "program": "dft", "energy_above_hull_meV_per_atom": 21, "band_gap_eV": 4.6, "band_gap_with_spin_orbit_eV": 4.59, "magnetic_order": "none"}, "notes_on_the_results": {"on_the_method": {"known_error": "In our tests on ten ionic halides to which it gave 4 to 6 eV, HSE06 was 1.1 to 2.6 eV narrower than the measured band gap."}}, "run_times": {"this_property": ["HSE06 single point with band energies (8 atoms, 45 k-points, bands at 9 k-points): 25 s on 16 vCPUs (Intel Xeon).", "HSE06 single point (8 atoms, 16 k-points): 13 s on 16 vCPUs (Intel Xeon).", "HSE06+SOC single point (8 atoms, 16 k-points): 5.0 min on 16 vCPUs (Intel Xeon).", "Together these used 91 vCPU-minutes."]}}